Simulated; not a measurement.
{"formula": "Hf3Pd4Bi2Sb2", "space_group": "I-42m", "property": "Bader charges", "method": {"name": "r²SCAN, with Bader's analysis of the density", "program": "our DFT code", "known_error": "In our tests on over 100 crystals, our DFT code's and VASP's mean charges of an element differed by 0.01 e in the median, and by about 0.3 e at most, in perchlorates, where our DFT code's match a calculation with all the electrons."}, "notes": ["A Bader charge is not an oxidation state: in a salt it's usually smaller, and in an alloy it also counts how the atoms share the space.", "Our own script averages the atoms' charges, and gives any maximum of the density on a bond between two like atoms of a non-metal or metalloid to those atoms.", "The values leave out spin–orbit coupling.", "The remaining notes are on the crystal's structure and ground state.", "Without spin–orbit coupling, the gap in r²SCAN of a compound of Pb, Bi or Po can be far wider than the real one, as it is in PbTe and Bi₂Te₃."], "values": {"mean_charges_e": {"Hf": 1.73, "Pd": -1.06, "Bi": -0.29, "Sb": -0.17}, "mean_basin_volumes_Å3": {"Hf": 15.4, "Pd": 23.0, "Bi": 31.9, "Sb": 27.6}}, "structure": {"cell": {"a": 6.366, "c": 12.676}, "sites": [["Hf", "2a", 0, 0, 0], ["Hf", "4d", 0, 0.5, 0.25], ["Pd", "8i", 0.2375, 0.2375, 0.1334], ["Bi", "4c", 0, 0.5, 0], ["Sb", "4e", 0, 0, 0.2608]], "relaxed_in": "r²SCAN", "starting_structure": "a calculated one from the Open Quantum Materials Database"}, "ground_state": {"method": "r²SCAN", "program": "our DFT code", "energy_above_hull_meV_per_atom": 0, "magnetic_order": "none"}, "run_times": {"this_property": ["Our DFT code, r²SCAN single point with Bader charges (11 atoms, 147 k-points): 38 s on 4 vCPUs (AMD EPYC)."]}}